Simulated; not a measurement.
{"formula": "Ca3Si2O7", "space_group": "P2_1/c", "property": "band gap under pressure", "method": {"name": "r²SCAN, from cells of slightly less and more volume with the shape and atoms relaxed, at 0 K", "program": "dft", "known_error": "In our tests of r²SCAN on nine mostly stiff crystals without moments, the gap's dE/d ln V was on average 1.0 eV from the measured one and its dE/dP 7 meV per GPa, though a soft crystal's error per GPa can be many times that."}, "notes": ["The remaining notes are on the crystal's structure and ground state.", "The gap in r²SCAN is typically 20 to 30% too narrow, by our tests."], "values": {"gap_slope_with_pressure_meV_per_GPa": 44.1, "gap_slope_with_log_volume_eV": -4.09, "least_direct_gap_slope_with_log_volume_eV": -4.09, "hydrostatic_bulk_modulus_GPa": 92.6}, "structure": {"cell": {"a": 7.859, "b": 8.89, "c": 10.56, "beta": 119.5}, "sites": [["Ca", "4e", 0.2094, 0.0751, 0.1684], ["Ca", "4e", 0.285, 0.0929, 0.8411], ["Ca", "4e", 0.2896, 0.5587, 0.0089], ["Si", "4e", 0.0161, 0.2156, 0.4102], ["Si", "4e", 0.4324, 0.734, 0.296], ["O", "4e", 0.0266, 0.1036, 0.9015], ["O", "4e", 0.0671, 0.163, 0.5729], ["O", "4e", 0.1568, 0.1415, 0.3569], ["O", "4e", 0.21, 0.6542, 0.2029], ["O", "4e", 0.4213, 0.6021, 0.857], ["O", "4e", 0.451, 0.1021, 0.089], ["O", "4e", 0.4924, 0.2391, 0.3217]], "relaxed_in": "r²SCAN", "starting_structure": "a measured one from the Crystallography Open Database"}, "ground_state": {"method": "r²SCAN", "program": "dft", "energy_above_hull_meV_per_atom": 5, "band_gap_eV": 5.09, "magnetic_order": "none"}, "notes_on_the_results": {"notes": ["With 2% less and more volume (steps of 0.02 in ln V), and the shape and atoms relaxed, the pressure changes by +1.94 and −1.77 GPa, which is a bulk modulus of 92.6 GPa. Each 1% of volume changes a by 0.25%, b by 0.34% and c by 0.37%, and the angles too.", "The r²SCAN gap changes by +81 meV when squeezed and by −82 meV when stretched, so dE/d ln V is −4.09 eV and dE/dP is 44.1 meV per GPa.", "The gap stays direct, so the least direct gap has nearly the same slope."]}, "run_times": {"this_property": ["r²SCAN relaxation in a fixed cell, 9 runs (48 atoms, 60 k-points): from 41 s (2 steps) to 4.2 min (6 steps) on 16 vCPUs, summing to 19 min.", "r²SCAN single point with band energies, 3 runs (48 atoms, 16 k-points): from 18 s (bands at 42 k-points) to 51 s (bands at 47 k-points) on 16 vCPUs (AMD EPYC), summing to 88 s.", "Together these used 5.6 vCPU-hours."]}}